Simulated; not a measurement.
{"material": "amorphous Hf₂Nd₂O₇ on Si", "family": "amorphous insulators on silicon, germanium and other cubic channels", "design": {"channel": "Si", "host": "Hf", "guest": "Nd", "share": 0.5, "nitrogen": 0}, "what": "one periodic stack of amorphous Hf₂Nd₂O₇ and Si(001), with two interfaces", "formula": "Hf20Nd20O86Si88", "method": "A stack is periodic, with two abrupt interfaces on Si(001), and has no native oxide, interlayer, hydrogen or fixed charge. The insulator has just enough extra anions to take the electrons of the faces' cut bonds. The insulator was melted and quenched between the faces by the learned potential PET-MAD, with every mass set to 25 u, under restraints that keep the channel whole, its back bonds free of anions, the anions apart and the film unpolarised. Then r²SCAN relaxed it for up to about eight steps at one k-point, with the channel's inner planes held, and lined up the two sides by the potentials at their atoms. The insulator's edges are medians over 6 cells of the glass alone, which PET-MAD quenched and r²SCAN relaxed. They are from PBE0 with 1/ε∞ of exact exchange, in one snapshot of PET-MAD's zero-point and 300 K vibrations. The channel's edges are HSE06's at r²SCAN's lattice, with the valence edge raised as spin–orbit coupling raises r²SCAN's. The code is our DFT code, but for the channel's lattice and spin–orbit shift and the glass's ε∞, which are VASP's.", "check_against_measurements": {"summary": "This method failed its check, against internal photoemission from one group on 12 channels and photoemission from seven groups on silicon. Between channels, a change in the insulator's conduction edge over the channel's valence edge was 0.68 eV off (root mean square), where 0.5 was allowed and predicting no change gives 0.70. A change of insulator was 0.69 eV off for electrons, against 0.64, and 0.87 for holes, against 0.92. Without silica, both were about twice as far off as predicting no change. Against internal photoemission, the conduction edges of insulators other than silica lay 0.5 eV too low on silicon, on average, and 0.5 eV too high on germanium. Barriers for holes were 0.7 eV too high on average, and Al₂O₃'s and HfO₂'s on silicon 0.9 to 2.3 eV too high. Nine of the alloy channels weren't compared, SiGe among them. The channel's gap, which the barrier for electrons subtracts, is unchecked, as are the density, the permittivity and the bonds.", "properties": {}}, "known_limit": "Where our DFT code holds a lanthanide's 4f shell in the core, it uses pslibrary's PAW files with an added f projector. That projector was set by agreement with VASP, so a repeat in VASP isn't wholly independent.", "caveats": ["The potential feels no long-range field, and it sets where the ions near the interface end up, and so the interface's dipole. Melting eight pairs again in r²SCAN moved their mean barriers by up to 0.7 eV, and the standard errors leave that out.", "A stack has a gap if r²SCAN gives it over 0.3 eV at its one k-point. The others are averaged in, and the mean is unsound if they are the majority.", "The learned potential treated Nd as La. DFT has Nd with its 4f shell in the core, so the edges leave out any 4f levels.", "By our own rule, a cell is partly crystallised if its cations' strongest Bragg peak is over half a perfect crystal's. Glassy ones have 0.15 to 0.4 of it, and some lie between.", "The hybrid's gaps of these glasses can miss those of real films by about 2 eV either way. Silica's is 9.9 eV against a measured 8.9 (Afanas'ev and Stesmans, 2000)."], "against_photoemission": "This very pair wasn't compared. In the check's Al₂Hf₂O₇ on Si, the insulator's conduction edge over the channel's valence edge is 0.76 eV below one group's measured value, and the barrier for holes is 1.77 eV above one group's measured value. In the check's HfO₂ on Si, the insulator's conduction edge over the channel's valence edge is 0.65 eV below the median of 3 series of measurements (whose values span 0.1 eV), and the barrier for holes is 1.12 eV above the median of 6 series of measurements (whose values span 0.6 eV). In the check's Hf₀.₇Si₀.₃O₂ on Si, the insulator's conduction edge over the channel's valence edge is 0.37 eV below the median of 2 series of measurements (whose values span 0.5 eV), and the barrier for holes is 1.20 eV above the median of 2 series of measurements (whose values span 0.6 eV). In the check's Hf₀.₉Si₀.₁O₂ on Si, the insulator's conduction edge over the channel's valence edge is 0.25 eV below one group's measured value, and the barrier for holes is 0.63 eV above one group's measured value. This design may miss by another amount.", "this_stack": {"electron_barrier_ev": 1.917, "hole_barrier_ev": 2.615, "r2scan_gap_at_one_k_point_ev": 0.937}, "mean_of_all_stacks": {"electron_barrier_ev": 1.567, "hole_barrier_ev": 2.965, "percent_with_a_gap": 100.0}, "partly_crystallised": false, "strongest_bragg_peak_of_the_cations": 0.357, "mean_atom_of_the_channel_faces": {"bonds_to_insulator_anions": 2.0, "bonds_to_insulator_cations": 0.0, "bonds_along_the_face": 0.0, "share_with_under_four_bonds": 0.0}, "largest_force_left_ev_angstrom": 0.247, "quench_ps": 14.1, "structure_from_learned_potential": {"lattice_angstrom": [[10.88, 0.0, 0.0], [0.0, 10.88, 0.0], [0.0, 0.0, 31.163]], "sites_fractional": [["Si", 0.9848, 0.9851, 0.4383], ["Si", 0.2802, 0.2665, 0.4389], ["Si", 0.0185, 0.5252, 0.4373], ["Si", 0.224, 0.7327, 0.4369], ["Si", 0.5246, 0.0065, 0.4386], ["Si", 0.7308, 0.222, 0.4443], ["Si", 0.4848, 0.4796, 0.4325], ["Si", 0.7921, 0.7624, 0.4393], ["Si", 0.1279, 0.3728, 0.397], ["Si", 0.3811, 0.1191, 0.3946], ["Si", 0.1249, 0.8782, 0.3931], ["Si", 0.3702, 0.6241, 0.3937], ["Si", 0.6336, 0.3686, 0.3952], ["Si", 0.8701, 0.1228, 0.3959], ["Si", 0.6362, 0.8665, 0.3971], ["Si", 0.8823, 0.6253, 0.3907], ["Si", 0.9989, 0.2496, 0.3521], ["Si", 0.252, 0.001, 0.35], ["Si", 0.0032, 0.7534, 0.348], ["Si", 0.247, 0.4986, 0.3497], ["Si", 0.5032, 0.2491, 0.3502], ["Si", 0.7496, 0.9977, 0.3503], ["Si", 0.5012, 0.7499, 0.3516], ["Si", 0.7511, 0.4984, 0.3502], ["Si", 0.125, 0.125, 0.3055], ["Si", 0.375, 0.375, 0.3055], ["Si", 0.125, 0.625, 0.3055], ["Si", 0.375, 0.875, 0.3055], ["Si", 0.625, 0.125, 0.3055], ["Si", 0.875, 0.375, 0.3055], ["Si", 0.625, 0.625, 0.3055], ["Si", 0.875, 0.875, 0.3055], ["Si", 0.0, 0.0, 0.2618], ["Si", 0.25, 0.25, 0.2618], ["Si", 0.0, 0.5, 0.2618], ["Si", 0.25, 0.75, 0.2618], ["Si", 0.5, 0.0, 0.2618], ["Si", 0.75, 0.25, 0.2618], ["Si", 0.5, 0.5, 0.2618], ["Si", 0.75, 0.75, 0.2618], ["Si", 0.125, 0.375, 0.2182], ["Si", 0.375, 0.125, 0.2182], ["Si", 0.125, 0.875, 0.2182], ["Si", 0.375, 0.625, 0.2182], ["Si", 0.625, 0.375, 0.2182], ["Si", 0.875, 0.125, 0.2182], ["Si", 0.625, 0.875, 0.2182], ["Si", 0.875, 0.625, 0.2182], ["Si", 0.0, 0.25, 0.1746], ["Si", 0.25, 0.0, 0.1746], ["Si", 0.0, 0.75, 0.1746], ["Si", 0.25, 0.5, 0.1746], ["Si", 0.5, 0.25, 0.1746], ["Si", 0.75, 0.0, 0.1746], ["Si", 0.5, 0.75, 0.1746], ["Si", 0.75, 0.5, 0.1746], ["Si", 0.125, 0.125, 0.1309], ["Si", 0.375, 0.375, 0.1309], ["Si", 0.125, 0.625, 0.1309], ["Si", 0.375, 0.875, 0.1309], ["Si", 0.625, 0.125, 0.1309], ["Si", 0.875, 0.375, 0.1309], ["Si", 0.625, 0.625, 0.1309], ["Si", 0.875, 0.875, 0.1309], ["Si", 0.9992, 0.998, 0.0866], ["Si", 0.2457, 0.2539, 0.0869], ["Si", 0.9967, 0.4971, 0.0882], ["Si", 0.2542, 0.747, 0.0855], ["Si", 0.5011, 0.9971, 0.0863], ["Si", 0.7531, 0.2525, 0.0877], ["Si", 0.4984, 0.4999, 0.086], ["Si", 0.7456, 0.7578, 0.087], ["Si", 0.1102, 0.3692, 0.0417], ["Si", 0.3767, 0.1298, 0.046], ["Si", 0.1268, 0.8734, 0.0429], ["Si", 0.3729, 0.6175, 0.0384], ["Si", 0.6348, 0.3816, 0.0444], ["Si", 0.8716, 0.1245, 0.0433], ["Si", 0.6242, 0.8769, 0.0382], ["Si", 0.8688, 0.6241, 0.0481], ["Si", 0.0146, 0.2128, 0.9963], ["Si", 0.2425, 0.0171, 0.0023], ["Si", 0.0057, 0.7285, 0.0055], ["Si", 0.2104, 0.5116, 0.9984], ["Si", 0.5119, 0.2516, 0.005], ["Si", 0.724, 0.0397, 0.9973], ["Si", 0.5229, 0.7233, 0.9951], ["Si", 0.7388, 0.5245, 0.999], ["Nd", 0.0439, 0.8704, 0.5363], ["O", 0.2392, 0.3591, 0.8633], ["Hf", 0.3705, 0.3883, 0.9114], ["O", 0.3804, 0.1964, 0.9042], ["Hf", 0.225, 0.7272, 0.6298], ["O", 0.9909, 0.4769, 0.8363], ["O", 0.1387, 0.2106, 0.7614], ["Hf", 0.104, 0.2141, 0.6979], ["O", 0.1254, 0.3589, 0.5706], ["O", 0.2862, 0.481, 0.7697], ["O", 0.6408, 0.1092, 0.5657], ["O", 0.9825, 0.2634, 0.6453], ["Nd", 0.2478, 0.7602, 0.9237], ["Nd", 0.5639, 0.64, 0.8797], ["Nd", 0.9479, 0.2812, 0.7991], ["Nd", 0.5647, 0.5907, 0.7575], ["Hf", 0.3889, 0.8739, 0.8193], ["O", 0.4446, 0.3371, 0.9706], ["Hf", 0.6023, 0.1633, 0.7623], ["O", 0.0126, 0.1357, 0.8576], ["O", 0.4692, 0.9526, 0.484], ["O", 0.5222, 0.2729, 0.8094], ["O", 0.9211, 0.9151, 0.5936], ["O", 0.1187, 0.6316, 0.4513], ["O", 0.6047, 0.1366, 0.9859], ["O", 0.1329, 0.0499, 0.5866], ["O", 0.8106, 0.5915, 0.648], ["O", 0.4701, 0.7004, 0.8088], ["O", 0.6462, 0.2907, 0.7184], ["O", 0.8161, 0.6953, 0.8652], ["O", 0.115, 0.6311, 0.9874], ["O", 0.023, 0.6989, 0.7905], ["Hf", 0.8668, 0.0218, 0.7122], ["O", 0.8823, 0.8424, 0.6883], ["Nd", 0.5898, 0.6234, 0.6342], ["O", 0.7844, 0.0206, 0.9501], ["O", 0.2578, 0.7972, 0.4828], ["O", 0.6667, 0.1466, 0.8848], ["Hf", 0.5189, 0.5198, 0.536], ["O", 0.4717, 0.7728, 0.9496], ["Hf", 0.2956, 0.0544, 0.6161], ["O", 0.7974, 0.2585, 0.4887], ["O", 0.2653, 0.8818, 0.7652], ["Hf", 0.6538, 0.0019, 0.6161], ["O", 0.2248, 0.7939, 0.5689], ["O", 0.3951, 0.9874, 0.5648], ["O", 0.5188, 0.8727, 0.8683], ["O", 0.0391, 0.0404, 0.6785], ["O", 0.4364, 0.1604, 0.733], ["O", 0.2471, 0.784, 0.85], ["Nd", 0.4926, 0.2706, 0.6644], ["Nd", 0.4554, 0.1699, 0.5219], ["O", 0.7491, 0.1987, 0.8037], ["Nd", 0.0158, 0.4724, 0.6167], ["O", 0.7948, 0.0662, 0.6492], ["O", 0.2934, 0.892, 0.6509], ["O", 0.8751, 0.4105, 0.5596], ["Hf", 0.3792, 0.8349, 0.5298], ["Hf", 0.8379, 0.5731, 0.5287], ["O", 0.1259, 0.4035, 0.6918], ["O", 0.8555, 0.9479, 0.8679], ["O", 0.698, 0.4926, 0.8257], ["O", 0.1347, 0.1197, 0.9882], ["Hf", 0.9689, 0.0906, 0.6159], ["Hf", 0.661, 0.3213, 0.8505], ["O", 0.0336, 0.0367, 0.4844], ["O", 0.5863, 0.3397, 0.5333], ["O", 0.6838, 0.5709, 0.5619], ["Hf", 0.9331, 0.7948, 0.9026], ["O", 0.3465, 0.4516, 0.5284], ["Nd", 0.1957, 0.5734, 0.8312], ["O", 0.5407, 0.5508, 0.4735], ["Hf", 0.8484, 0.1224, 0.8965], ["Hf", 0.2723, 0.5046, 0.7076], ["O", 0.2816, 0.034, 0.8411], ["Hf", 0.3025, 0.3998, 0.584], ["Nd", 0.4346, 0.92, 0.7128], ["O", 0.2608, 0.1723, 0.6657], ["O", 0.5441, 0.4163, 0.8897], ["Nd", 0.1807, 0.126, 0.9058], ["O", 0.4445, 0.4668, 0.6935], ["O", 0.4686, 0.7004, 0.5556], ["O", 0.6301, 0.6205, 0.9817], ["O", 0.7366, 0.7098, 0.7778], ["O", 0.6918, 0.3158, 0.6258], ["O", 0.5174, 0.9802, 0.7874], ["O", 0.8653, 0.4664, 0.7569], ["Nd", 0.7242, 0.8987, 0.8068], ["O", 0.3689, 0.2248, 0.5909], ["O", 0.9237, 0.7787, 0.9657], ["Nd", 0.5127, 0.0333, 0.9166], ["O", 0.6876, 0.8201, 0.6183], ["O", 0.9717, 0.2261, 0.9455], ["O", 0.2408, 0.2177, 0.486], ["O", 0.395, 0.3636, 0.447], ["O", 0.9558, 0.4818, 0.4824], ["O", 0.6146, 0.1236, 0.4563], ["Nd", 0.0729, 0.7945, 0.7257], ["Nd", 0.0199, 0.2657, 0.5114], ["O", 0.6967, 0.0159, 0.736], ["O", 0.2981, 0.9756, 0.9556], ["O", 0.8933, 0.87, 0.4544], ["O", 0.2211, 0.446, 0.9515], ["O", 0.8386, 0.3064, 0.8763], ["O", 0.8178, 0.4793, 0.9587], ["O", 0.0838, 0.9097, 0.9015], ["O", 0.2451, 0.6806, 0.697], ["O", 0.9141, 0.2033, 0.7256], ["O", 0.8946, 0.1686, 0.5648], ["Hf", 0.7363, 0.2791, 0.5651], ["O", 0.2338, 0.5408, 0.6229], ["Nd", 0.089, 0.9391, 0.8234], ["Nd", 0.8175, 0.3691, 0.6902], ["Nd", 0.9733, 0.4484, 0.9113], ["O", 0.4716, 0.4709, 0.6023], ["O", 0.3586, 0.5795, 0.8925], ["O", 0.7737, 0.6912, 0.4842], ["Nd", 0.3162, 0.2328, 0.8011], ["Hf", 0.8633, 0.5921, 0.8053], ["O", 0.9409, 0.9508, 0.7666], ["Hf", 0.8693, 0.7645, 0.6307], ["O", 0.9395, 0.6739, 0.567], ["O", 0.5337, 0.727, 0.7025], ["O", 0.0594, 0.6589, 0.8975], ["O", 0.0537, 0.7204, 0.6441], ["O", 0.503, 0.0423, 0.648]]}, "structure_after_r2scan": {"lattice_angstrom": [[10.88, 0.0, 0.0], [0.0, 10.88, 0.0], [0.0, 0.0, 31.163]], "sites_fractional": [["Si", 0.9787, 0.9912, 0.4388], ["Si", 0.2739, 0.2709, 0.4391], ["Si", 0.0167, 0.5316, 0.4391], ["Si", 0.2222, 0.7375, 0.4333], ["Si", 0.5219, 0.0267, 0.4391], ["Si", 0.733, 0.2321, 0.4406], ["Si", 0.481, 0.4818, 0.4322], ["Si", 0.7872, 0.7691, 0.4391], ["Si", 0.1228, 0.3772, 0.3977], ["Si", 0.3763, 0.1263, 0.3941], ["Si", 0.1194, 0.8839, 0.3926], ["Si", 0.3687, 0.6258, 0.3926], ["Si", 0.6312, 0.3752, 0.3941], ["Si", 0.8668, 0.1244, 0.3941], ["Si", 0.6303, 0.875, 0.3989], ["Si", 0.8794, 0.6295, 0.3918], ["Si", 0.9989, 0.2504, 0.3517], ["Si", 0.2518, 0.0021, 0.3497], ["Si", 0.0018, 0.7539, 0.348], ["Si", 0.2455, 0.4985, 0.3495], ["Si", 0.5026, 0.2512, 0.3497], ["Si", 0.748, 0.9968, 0.3498], ["Si", 0.5016, 0.752, 0.3516], ["Si", 0.752, 0.5011, 0.3497], ["Si", 0.125, 0.125, 0.3055], ["Si", 0.375, 0.375, 0.3055], ["Si", 0.125, 0.625, 0.3055], ["Si", 0.375, 0.875, 0.3055], ["Si", 0.625, 0.125, 0.3055], ["Si", 0.875, 0.375, 0.3055], ["Si", 0.625, 0.625, 0.3055], ["Si", 0.875, 0.875, 0.3055], ["Si", 0.0, 0.0, 0.2618], ["Si", 0.25, 0.25, 0.2618], ["Si", 0.0, 0.5, 0.2618], ["Si", 0.25, 0.75, 0.2618], ["Si", 0.5, 0.0, 0.2618], ["Si", 0.75, 0.25, 0.2618], ["Si", 0.5, 0.5, 0.2618], ["Si", 0.75, 0.75, 0.2618], ["Si", 0.125, 0.375, 0.2182], ["Si", 0.375, 0.125, 0.2182], ["Si", 0.125, 0.875, 0.2182], ["Si", 0.375, 0.625, 0.2182], ["Si", 0.625, 0.375, 0.2182], ["Si", 0.875, 0.125, 0.2182], ["Si", 0.625, 0.875, 0.2182], ["Si", 0.875, 0.625, 0.2182], ["Si", 0.0, 0.25, 0.1746], ["Si", 0.25, 0.0, 0.1746], ["Si", 0.0, 0.75, 0.1746], ["Si", 0.25, 0.5, 0.1746], ["Si", 0.5, 0.25, 0.1746], ["Si", 0.75, 0.0, 0.1746], ["Si", 0.5, 0.75, 0.1746], ["Si", 0.75, 0.5, 0.1746], ["Si", 0.125, 0.125, 0.1309], ["Si", 0.375, 0.375, 0.1309], ["Si", 0.125, 0.625, 0.1309], ["Si", 0.375, 0.875, 0.1309], ["Si", 0.625, 0.125, 0.1309], ["Si", 0.875, 0.375, 0.1309], ["Si", 0.625, 0.625, 0.1309], ["Si", 0.875, 0.875, 0.1309], ["Si", 0.0005, 0.9978, 0.0861], ["Si", 0.2482, 0.2515, 0.0866], ["Si", 0.9976, 0.4954, 0.0882], ["Si", 0.255, 0.7459, 0.0852], ["Si", 0.504, 0.9942, 0.0858], ["Si", 0.7526, 0.253, 0.0865], ["Si", 0.5, 0.4976, 0.0852], ["Si", 0.7473, 0.7552, 0.0863], ["Si", 0.113, 0.3691, 0.0415], ["Si", 0.3797, 0.1264, 0.0455], ["Si", 0.1284, 0.8724, 0.0422], ["Si", 0.3739, 0.616, 0.0377], ["Si", 0.6337, 0.3795, 0.041], ["Si", 0.8732, 0.1241, 0.0421], ["Si", 0.626, 0.8727, 0.0361], ["Si", 0.8708, 0.6208, 0.0473], ["Si", 0.02, 0.2136, 0.9958], ["Si", 0.2464, 0.0146, 0.0013], ["Si", 0.0076, 0.727, 0.0049], ["Si", 0.2105, 0.5117, 0.9977], ["Si", 0.5136, 0.2413, 0.002], ["Si", 0.73, 0.0331, 0.9954], ["Si", 0.5219, 0.7188, 0.9929], ["Si", 0.7425, 0.5242, 0.9965], ["Nd", 0.0146, 0.9007, 0.5406], ["O", 0.2344, 0.3837, 0.8564], ["Hf", 0.3582, 0.3934, 0.9065], ["O", 0.3486, 0.2039, 0.8915], ["Hf", 0.2153, 0.7473, 0.6229], ["O", 0.9857, 0.4839, 0.8361], ["O", 0.1437, 0.2582, 0.7627], ["Hf", 0.1074, 0.2395, 0.7], ["O", 0.1191, 0.3626, 0.5723], ["O", 0.3139, 0.5432, 0.7678], ["O", 0.63, 0.1337, 0.5782], ["O", 0.9723, 0.2947, 0.6507], ["Nd", 0.2454, 0.7596, 0.9218], ["Nd", 0.5613, 0.6348, 0.8842], ["Nd", 0.9518, 0.2916, 0.8014], ["Nd", 0.5589, 0.5954, 0.7642], ["Hf", 0.3808, 0.8829, 0.8178], ["O", 0.4453, 0.2959, 0.9605], ["Hf", 0.5955, 0.154, 0.7674], ["O", 0.0133, 0.1368, 0.8557], ["O", 0.462, 0.9863, 0.4853], ["O", 0.5187, 0.2485, 0.8188], ["O", 0.8888, 0.9422, 0.5989], ["O", 0.1215, 0.6358, 0.4505], ["O", 0.609, 0.1267, 0.9833], ["O", 0.1077, 0.0699, 0.5858], ["O", 0.8244, 0.5954, 0.6505], ["O", 0.4988, 0.7231, 0.817], ["O", 0.6452, 0.2515, 0.7167], ["O", 0.7916, 0.7085, 0.8671], ["O", 0.1184, 0.6327, 0.9842], ["O", 0.0181, 0.7075, 0.7907], ["Hf", 0.8752, 0.031, 0.7183], ["O", 0.8838, 0.8571, 0.6908], ["Nd", 0.6034, 0.5979, 0.6402], ["O", 0.7969, 0.0187, 0.9486], ["O", 0.2656, 0.8117, 0.4756], ["O", 0.6714, 0.1511, 0.8838], ["Hf", 0.5084, 0.5443, 0.5369], ["O", 0.4655, 0.7572, 0.9465], ["Hf", 0.272, 0.0733, 0.6138], ["O", 0.811, 0.2726, 0.4817], ["O", 0.266, 0.8655, 0.7629], ["Hf", 0.6606, 0.0067, 0.6227], ["O", 0.2028, 0.8271, 0.5637], ["O", 0.3743, 0.0196, 0.5633], ["O", 0.5088, 0.9161, 0.8667], ["O", 0.0393, 0.0682, 0.6772], ["O", 0.4241, 0.1875, 0.7419], ["O", 0.2448, 0.7847, 0.849], ["Nd", 0.4751, 0.255, 0.6731], ["Nd", 0.4492, 0.2002, 0.5254], ["O", 0.7443, 0.244, 0.799], ["Nd", 0.0106, 0.4886, 0.6181], ["O", 0.7889, 0.091, 0.658], ["O", 0.2892, 0.9113, 0.6453], ["O", 0.8665, 0.4304, 0.5633], ["Hf", 0.3621, 0.8657, 0.5256], ["Hf", 0.83, 0.5889, 0.5305], ["O", 0.1606, 0.4233, 0.6874], ["O", 0.8565, 0.9498, 0.8639], ["O", 0.6868, 0.5041, 0.8258], ["O", 0.1393, 0.119, 0.9869], ["Hf", 0.9529, 0.1144, 0.6206], ["Hf", 0.6642, 0.328, 0.8502], ["O", 0.0205, 0.0486, 0.4853], ["O", 0.5917, 0.3589, 0.5365], ["O", 0.6731, 0.5889, 0.5636], ["Hf", 0.9239, 0.7958, 0.9033], ["O", 0.3566, 0.4286, 0.5286], ["Nd", 0.1877, 0.5824, 0.8292], ["O", 0.5339, 0.5519, 0.4737], ["Hf", 0.8496, 0.1213, 0.895], ["Hf", 0.2981, 0.531, 0.706], ["O", 0.2653, 0.0303, 0.8368], ["Hf", 0.2934, 0.4129, 0.5847], ["Nd", 0.4178, 0.8896, 0.7079], ["O", 0.2602, 0.1786, 0.6689], ["O", 0.5361, 0.4231, 0.8892], ["Nd", 0.165, 0.1106, 0.9074], ["O", 0.4636, 0.4671, 0.694], ["O", 0.4502, 0.7247, 0.5448], ["O", 0.6329, 0.6195, 0.9784], ["O", 0.7362, 0.714, 0.7762], ["O", 0.674, 0.3666, 0.633], ["O", 0.5056, 0.9715, 0.7782], ["O", 0.8593, 0.4756, 0.7574], ["Nd", 0.6893, 0.8802, 0.8164], ["O", 0.3657, 0.2428, 0.597], ["O", 0.9213, 0.7774, 0.9661], ["Nd", 0.4977, 0.0722, 0.9141], ["O", 0.6786, 0.8192, 0.626], ["O", 0.9839, 0.2296, 0.9438], ["O", 0.2335, 0.225, 0.4864], ["O", 0.3931, 0.364, 0.4464], ["O", 0.9579, 0.4952, 0.4859], ["O", 0.6142, 0.1414, 0.4561], ["Nd", 0.0755, 0.7958, 0.7242], ["Nd", 0.0076, 0.2776, 0.5145], ["O", 0.7318, 0.0179, 0.758], ["O", 0.3004, 0.9765, 0.9534], ["O", 0.8899, 0.8743, 0.4556], ["O", 0.2211, 0.4418, 0.951], ["O", 0.8421, 0.3094, 0.8762], ["O", 0.8228, 0.4834, 0.9556], ["O", 0.0783, 0.9099, 0.9031], ["O", 0.2619, 0.7024, 0.6877], ["O", 0.9239, 0.2144, 0.7301], ["O", 0.8794, 0.1934, 0.5689], ["Hf", 0.7228, 0.3052, 0.5752], ["O", 0.2104, 0.5689, 0.6099], ["Nd", 0.0801, 0.9286, 0.8243], ["Nd", 0.8053, 0.3619, 0.6962], ["Nd", 0.9789, 0.4471, 0.9104], ["O", 0.4493, 0.5147, 0.6011], ["O", 0.3472, 0.5847, 0.8909], ["O", 0.763, 0.696, 0.4835], ["Nd", 0.3107, 0.2244, 0.8072], ["Hf", 0.857, 0.5987, 0.8044], ["O", 0.0, 0.9659, 0.7591], ["Hf", 0.8612, 0.7743, 0.6337], ["O", 0.9241, 0.7018, 0.5672], ["O", 0.5273, 0.7129, 0.705], ["O", 0.0484, 0.6618, 0.8952], ["O", 0.0496, 0.741, 0.6441], ["O", 0.5197, 0.0369, 0.6595]]}, "definitions": "The barrier for holes is the channel's valence edge less the insulator's, and that for electrons is the insulator's conduction edge less the channel's. By our own rule, the glass's valence edge passes over one filled level for every 20 anions, which in oxides usually puts it 0.2 to 0.7 eV under the highest, and with nitrogen can put it further. Its conduction edge passes over up to as many empty levels that are spread over fewer than ten atoms.", "run_times": ["r²SCAN and HSE06 on the channel's crystal in our DFT code (8 atoms): 26 s on 16 vCPUs (Intel Xeon).", "melt, quench and vibrations of the glass with PET-MAD, 6 runs (99 atoms): 936 to 2,551 s each on 4 vCPUs (AMD EPYC, Intel Xeon).", "r²SCAN relaxation of the glass in our DFT code, 6 runs (99 atoms): 188 to 785 s each on 16 vCPUs (AMD EPYC, Intel Xeon).", "levels of the glass in our DFT code, once with HSE06 and twice with dielectric-dependent PBE0, 6 runs (99 atoms): 411 to 823 s each on 16 vCPUs (AMD EPYC, Intel Xeon).", "melt and quench of the insulator on the channel with PET-MAD, 10 runs (214 atoms): 956 to 1,427 s each on 16 vCPUs (AMD EPYC).", "r²SCAN relaxation of the stack in our DFT code, 10 runs (214 atoms): 167 to 447 s each on 16 vCPUs (AMD EPYC, Intel Xeon)."]}